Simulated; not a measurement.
{"formula": "Ba2GaSe4", "space_group": "P2_1/c", "property": "spin–orbit splittings at the band edges", "method": {"name": "r²SCAN with spin–orbit coupling", "program": "dft", "known_error": "In our tests on 11 semiconductors with no atom heavier than tellurium, r²SCAN's split-off energies were typically 5% under the measured ones (in Carrier and Wei, arXiv:cond-mat/0403409), while its gaps are usually too narrow, and its spin splittings have had only one test against measurement (Sakano et al., arXiv:1205.3005)."}, "notes": ["The bands, and so the gap, were made self-consistent with spin–orbit coupling, with no atom moved.", "The crystal has an inversion, which with time reversal keeps every level twofold, so no band's spins are split.", "Coordinates of k are in the reciprocal axes of the conventional cell.", "The remaining notes are on the crystal's structure and ground state.", "The gap in r²SCAN+rVV10 is typically 20 to 30% too narrow, by our tests."], "values": {"r²SCAN_gap_without_the_coupling_eV": 1.32, "r²SCAN_gap_with_the_coupling_eV": 1.3, "valence_top_at": "zone-boundary point k = (0, 0.5, 0)", "conduction_bottom_at": "zone-boundary point k = (0, 0.5, 0)", "valence_spin_splitting_meV": 0, "valence_spin_splitting_coefficient_α_eV_Å": 0, "conduction_spin_splitting_meV": 0, "conduction_spin_splitting_coefficient_α_eV_Å": 0}, "measured": ["Measured: band gap 1.63 eV (UV/vis/NIR diffuse reflectance)."], "structure": {"cell": {"a": 13.229, "b": 6.438, "c": 20.62, "beta": 104.36}, "sites": [["Ba", "4e", 0.0264, 0.2316, 0.1873], ["Ba", "4e", 0.1188, 0.2373, 0.4621], ["Ba", "4e", 0.3534, 0.7437, 0.451], ["Ba", "4e", 0.3929, 0.2353, 0.2839], ["Ga", "4e", 0.1964, 0.6826, 0.6], ["Ga", "4e", 0.3858, 0.1767, 0.5982], ["Se", "4e", 0.0809, 0.7264, 0.1653], ["Se", "4e", 0.1092, 0.7355, 0.4823], ["Se", "4e", 0.1868, 0.049, 0.3255], ["Se", "4e", 0.1879, 0.0795, 0.8248], ["Se", "4e", 0.2289, 0.1893, 0.1261], ["Se", "4e", 0.3727, 0.6953, 0.1161], ["Se", "4e", 0.3844, 0.2461, 0.4852], ["Se", "4e", 0.4571, 0.7354, 0.3214]], "relaxed_in": "r²SCAN+rVV10", "starting_structure": "a calculated one from the Materials Project"}, "ground_state": {"method": "r²SCAN+rVV10", "program": "dft", "energy_above_hull_meV_per_atom": 0, "magnetic_order": "none"}, "notes_on_the_results": {"notes": ["Without the coupling, neither edge is a threefold level that lies clear of the other bands, so no split-off energy is given."]}, "run_times": {"this_property": ["r²SCAN single point, 2 runs (56 atoms): 25 s (8 k-points) and 51 s (24 k-points) on 16 vCPUs.", "r²SCAN single point with band energies, 2 runs (56 atoms, 8 k-points): 98 s (bands at 34 k-points) and 2.2 min (bands at 33 k-points) on 16 vCPUs (Intel Xeon).", "r²SCAN+SOC single point with band energies (56 atoms, 8 k-points, with a search for the band edges over many further k-points): 3.0 min on 16 vCPUs (Intel Xeon).", "Together these used 2.1 vCPU-hours."]}}